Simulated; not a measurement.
{"formula": "BAs", "crystal": "BAs", "space_group": "F-43m", "property": "how much a point defect lowers the lattice thermal conductivity", "of": {"defect": "La on B's site", "site": "4a (0, 0, 0)", "charge": 1, "unpaired_electrons": 1, "masses_amu": {"La": 138.9, "B": 10.8}, "1e20_per_cm3_as_percent_of_the_atoms": 0.14}, "method": {"programs": "VASP 6.6.1, with our own scripts for the relaxations and force constants", "steps": ["The defect's spin and starting structure were taken from a separate search of ours in VASP, among several structures. By that search's energies in r²SCAN, set against HSE06's band edges, this is its stable charge for Fermi levels from 0 to 0.43 eV above the valence-band top, in a gap of 1.83 eV.", "The aim was to relax it in r²SCAN in supercells of 64 and 216 sites, and in HSE06 and PBEsol in 64, in a uniform background charge, and to take its force constants from moving the nearby atoms by ±0.02 Å, for its scattering of phonons. The runs have a cutoff of 420 eV and one k-point, away from Γ, but for r²SCAN's relaxation in the small supercell, which has 4 symmetric ones."], "sites_in_the_supercells": {"small": 64, "large": 216}}, "no_result": "Its force constants in r²SCAN, in the small supercell, leave one distortion unstable, but relaxing along that gained under 1 meV. So either its well is too flat for these force constants to resolve, or the single k-point has softened it, and no harmonic scattering rates can be given.", "structure": {"host": {"cell_in_Å": {"r²SCAN": {"a": 4.787}, "HSE06": {"a": 4.768}, "PBEsol": {"a": 4.778}}, "sites_in_r²SCAN": [["B", "4a", 0.0, 0.0, 0.0], ["As", "4c", 0.25, 0.25, 0.25]], "starting_structure": "a measured one from the Crystallography Open Database"}}, "notes": ["VASP prints its BRMIX warning once in a charged cell's first, rough run, since that starts from neutral atoms' density. That one is harmless."], "run_times": ["r²SCAN relaxation in VASP, 3 runs (64 atoms): 375 to 1,281 s each on 32 vCPUs (AMD EPYC).", "r²SCAN relaxation in VASP, 2 runs (64 atoms): 98 to 104 s each on 16 vCPUs (AMD EPYC, Intel Xeon).", "r²SCAN force constants in VASP, 3 runs (64 atoms): 537 to 1,797 s each on 16 vCPUs (AMD EPYC, Intel Xeon).", "the change in the force constants, and the supercell's stability: 2 s on 4 vCPUs (AMD EPYC)."]}